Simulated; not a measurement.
{"material": "amorphous SiO₂/largely crystalline HfO₂ with an oxide layer of 75% Ti and 25% Be", "family": "dipole layers between amorphous silica and largely crystalline hafnia", "design": {"dopant": "Ti", "codopant": "Be", "share": 25}, "added_cations_1e14_per_cm2": {"Be": 1.81, "Ti": 5.44}, "method": "Learned potentials made this structure. NEP89 quenched the two films, and PET-MAD relaxed them, and then, with every mass set to 25 u, melted the middle of the stack at 5000 K, held it at 3200 K for 4.5 ps, cooled it to 1400 K in 9 ps and then to 100 K, and relaxed it. r²SCAN at 500 eV (PAW, Γ point, dipole correction) then relaxed it for up to 12 steps, towards 0.12 eV/Å. Atoms tagged 0 stayed where the potentials put them, and those tagged 2 moved as one body. The undoped stacks' and crystalline oxides' values were calculated beforehand in the DFT code, with the same PAW files. A threshold shift is the vacuum step of a blank, which is the same stack with a layer of HfO₂, less this stack's.", "check_against_measurements": "This method missed its check: for six elements, differences between mean shifts were 0.32 V off, where 0.25 was allowed and predicting no change gives 0.44. That supports a large change's direction, and not its size. The other quantities are unchecked. No measured shift was compared for Be. Measured with Ti alone, in other stacks: about +0.25 V for 1 nm of its oxide (Maeng et al., Applied Physics Letters 96, 082905, 2010).", "limits": "There is no silicon channel, gate metal or fixed charge, and the layer was put at the interface by hand. The potentials have no explicit long-range electrostatics. PET-MAD's energies favour large dipoles more than r²SCAN's do, so it probably exaggerates differences between layers. The slab's free faces can set its gap. The melt's height is fixed by an assumed volume for each oxide, which the added thickness mostly repeats.", "note": "This is one small glass. Its step scatters from glass to glass by 0.6 to 1.2 V, depending on the layer, so only the mean of many is a prediction. A state's shares are as the DFT code divides it among the atoms, and another division would give other shares.", "zero_of_the_shifts": "The blank only adds HfO₂ to HfO₂, which should shift nothing, yet its vacuum step lies 0.26 ± 0.05 V from that of the stack with no layer, for an unknown cause. So the zero of these shifts is unsure by about that much, and those from the blank were mostly more negative than the measured ones. This layer's mean shift is negative from the blank and positive from the stack with no layer, so the calculation doesn't show which way it moves a threshold.", "threshold_shift_of_all_cells_V": {"mean": -0.066, "standard_error": 0.066, "cells": 126, "mean_from_the_stack_with_no_layer": 0.199}, "r2SCAN": {"vacuum_step_hafnia_less_silica_eV": -2.289, "slab_gap_eV": 2.961, "highest_filled_state_shares": {"O": 0.94, "Si": 0.02, "Hf": 0.01, "Ti": 0.02, "Be": 0.0}, "lowest_empty_state_shares": {"O": 0.21, "Si": 0.01, "Hf": 0.0, "Ti": 0.78, "Be": 0.0}, "threshold_shift_V": 0.383, "largest_force_left_eV_per_angstrom": 0.093, "dopants": {"Be": {"effective_coordination_number": 2.96, "oxygen_bond_angstrom": 1.537, "share_of_its_oxygens_on_Si": 0.2, "share_of_its_oxygens_on_Hf": 0.4}, "Ti": {"effective_coordination_number": 4.4, "oxygen_bond_angstrom": 1.879, "share_of_its_oxygens_on_Si": 0.42, "share_of_its_oxygens_on_Hf": 0.21}}, "Si_O_Si_bridges": 42, "oxygens_on_one_Si": 12, "O_O_bonds": 0}, "structure_from_the_learned_potentials": {"cell_angstrom": [10.5, 10.5, 29.0], "elements": "O O O O O Si O Si O O O O Si O Si O Si O Si O O O O Si O Si Si Si O Si O O O Si O Si Si O Si Si O O Si O O Si O Si O O O O O O O Si Si O O O O Si O O O O O O Si O O Si O Hf O O O O Hf Hf O O Hf O O Hf O O Hf O Hf O O O O O Hf O Hf O O O O O O O Hf O O O Hf Hf Hf O O Hf O Hf Hf O O O Hf Hf Hf O O O O O O Hf Hf Hf O O Hf O O O O O O Hf O Ti O Ti O O O O Ti O Ti O O O Be O Be O Ti O O Ti", "tags": "0001011101010110011000000001011011100000001011011100110001011111101111011222212112112211212122221211222212212112211212122211112221121112111112121111111111111111111111", "positions_angstrom": [[1.98, 3.914, 8.163], [7.871, 2.614, 8.281], [5.545, 5.747, 6.785], [3.099, 7.806, 12.263], [4.013, 0.08, 6.205], [2.406, 2.276, 11.746], [3.592, 2.834, 10.774], [0.641, 4.26, 13.296], [9.98, 6.447, 5.404], [6.987, 5.466, 12.727], [4.756, 4.007, 8.553], [0.16, 1.884, 18.118], [0.583, 4.335, 8.893], [5.694, 1.607, 9.782], [2.564, 9.33, 12.419], [0.914, 9.46, 9.143], [7.845, 2.907, 6.666], [1.402, 3.451, 12.135], [2.019, 0.068, 9.788], [8.814, 4.104, 6.145], [8.344, 1.584, 5.831], [6.611, 7.559, 8.462], [1.002, 4.284, 5.75], [5.262, 9.753, 6.821], [1.362, 9.98, 6.629], [8.335, 0.04, 6.353], [10.143, 5.045, 6.244], [6.877, 0.748, 10.528], [5.351, 8.254, 6.198], [4.581, 7.315, 11.904], [7.082, 9.792, 9.818], [2.798, 0.661, 8.457], [9.769, 4.787, 12.616], [3.26, 0.823, 14.556], [5.402, 3.616, 13.478], [9.176, 7.733, 6.042], [5.084, 4.227, 6.983], [10.095, 8.07, 7.339], [2.203, 3.553, 6.575], [0.196, 9.522, 7.694], [6.27, 3.27, 6.415], [4.989, 9.603, 8.408], [5.667, 4.611, 12.271], [9.394, 0.018, 7.608], [8.282, 1.6, 10.538], [4.954, 3.068, 9.916], [2.123, 1.965, 6.27], [1.906, 6.641, 14.791], [9.242, 9.04, 15.859], [4.502, 5.71, 11.961], [6.756, 10.362, 6.692], [8.835, 9.25, 5.424], [5.74, 7.731, 13.031], [3.348, 9.886, 13.756], [10.26, 2.956, 9.066], [2.582, 0.539, 6.858], [6.294, 7.138, 6.915], [2.976, 9.862, 10.905], [7.734, 7.048, 6.234], [5.166, 7.964, 10.549], [8.506, 4.285, 10.345], [9.494, 5.338, 11.11], [8.784, 6.771, 11.409], [1.568, 5.5, 13.694], [1.52, 1.312, 10.736], [10.331, 5.324, 7.846], [2.916, 1.75, 13.223], [0.416, 5.237, 10.257], [8.736, 2.857, 9.614], [6.874, 10.005, 14.943], [3.7, 4.014, 6.167], [5.955, 8.724, 9.368], [8.927, 1.497, 16.28], [1.831, 7.339, 22.069], [5.329, 0.656, 23.596], [0.081, 0.969, 21.77], [5.328, 3.463, 23.534], [3.529, 6.938, 14.736], [8.832, 2.089, 22.064], [5.274, 1.096, 17.257], [1.614, 9.951, 18.904], [1.829, 0.656, 23.592], [3.656, 3.657, 19.436], [6.839, 2.294, 17.899], [5.333, 8.716, 23.543], [5.332, 7.34, 22.073], [5.455, 5.038, 19.499], [4.032, 10.393, 18.265], [3.582, 10.005, 23.168], [1.816, 4.728, 19.678], [0.083, 10.007, 23.166], [7.421, 4.904, 17.7], [3.581, 0.97, 21.776], [8.832, 5.904, 23.594], [5.326, 5.902, 23.596], [7.085, 8.748, 21.591], [2.046, 1.145, 17.844], [0.081, 6.222, 21.774], [8.579, 1.152, 18.142], [5.371, 7.962, 19.681], [1.83, 5.903, 23.59], [3.581, 6.223, 21.774], [1.827, 3.463, 23.529], [7.08, 6.224, 21.781], [3.708, 2.366, 17.791], [3.574, 3.493, 21.579], [0.078, 4.752, 23.159], [6.903, 10.213, 17.856], [0.081, 8.743, 21.588], [8.731, 2.294, 19.846], [0.144, 3.497, 19.454], [3.577, 4.753, 23.16], [5.33, 2.089, 22.067], [8.8, 7.536, 19.979], [8.666, 8.852, 13.122], [7.082, 10.006, 23.172], [5.323, 2.461, 19.997], [1.83, 2.088, 22.06], [7.249, 8.812, 19.357], [1.834, 8.714, 23.538], [8.83, 3.465, 23.533], [0.076, 3.494, 21.576], [1.762, 6.099, 18.125], [5.111, 6.322, 17.888], [0.107, 8.758, 19.495], [0.054, 7.4, 18.08], [7.079, 3.497, 21.581], [7.081, 0.974, 21.783], [8.833, 8.715, 23.546], [5.618, 5.501, 16.046], [7.446, 7.191, 14.819], [7.079, 4.754, 23.165], [6.994, 3.693, 19.46], [3.439, 8.85, 19.398], [2.183, 0.826, 15.828], [8.836, 0.657, 23.594], [8.949, 6.067, 18.397], [1.991, 2.241, 19.835], [8.802, 4.788, 19.883], [7.512, 7.567, 17.81], [3.577, 5.038, 17.902], [3.59, 8.747, 21.586], [1.824, 7.59, 19.984], [8.832, 7.342, 22.074], [5.955, 3.91, 10.854], [7.568, 8.664, 16.042], [9.016, 10.006, 19.285], [5.32, 7.032, 14.961], [9.559, 0.562, 13.98], [7.591, 3.711, 15.246], [5.448, 8.043, 16.382], [6.55, 0.271, 12.045], [9.066, 2.382, 14.783], [4.661, 1.151, 15.375], [7.639, 7.13, 12.895], [3.394, 7.498, 17.988], [1.629, 5.977, 16.213], [7.606, 1.994, 13.625], [6.953, 4.66, 16.229], [0.919, 7.92, 14.597], [6.668, 3.129, 14.13], [10.478, 4.82, 17.939], [10.253, 9.271, 14.009], [0.119, 3.32, 14.521], [0.982, 9.566, 12.637], [7.691, 0.117, 13.469]]}, "structure_after_r2SCAN": {"cell_angstrom": [10.5, 10.5, 29.0], "elements": "O O O O O Si O Si O O O O Si O Si O Si O Si O O O O Si O Si Si Si O Si O O O Si O Si Si O Si Si O O Si O O Si O Si O O O O O O O Si Si O O O O Si O O O O O O Si O O Si O Hf O O O O Hf Hf O O Hf O O Hf O O Hf O Hf O O O O O Hf O Hf O O O O O O O Hf O O O Hf Hf Hf O O Hf O Hf Hf O O O Hf Hf Hf O O O O O O Hf Hf Hf O O Hf O O O O O O Hf O Ti O Ti O O O O Ti O Ti O O O Be O Be O Ti O O Ti", "tags": "0001011101010110011000000001011011100000001011011100110001011111101111011222212112112211212122221211222212212112211212122211112221121112111112121111111111111111111111", "positions_angstrom": [[1.98, 3.914, 8.163], [7.871, 2.614, 8.281], [5.545, 5.747, 6.785], [3.187, 7.796, 12.215], [4.013, 0.08, 6.205], [2.434, 2.28, 11.674], [3.612, 2.856, 10.72], [0.776, 4.331, 13.199], [9.98, 6.447, 5.404], [7.09, 5.494, 12.637], [4.756, 4.007, 8.553], [0.44, 1.822, 17.958], [0.583, 4.335, 8.893], [5.703, 1.592, 9.761], [2.7, 9.336, 12.316], [0.914, 9.46, 9.143], [7.845, 2.907, 6.666], [1.386, 3.434, 12.017], [2.039, 0.042, 9.764], [8.814, 4.104, 6.145], [8.344, 1.584, 5.831], [6.611, 7.559, 8.462], [1.002, 4.284, 5.75], [5.262, 9.753, 6.821], [1.362, 9.98, 6.629], [8.335, 0.04, 6.353], [10.143, 5.045, 6.244], [6.892, 0.742, 10.494], [5.351, 8.254, 6.198], [4.674, 7.308, 11.876], [7.117, 9.795, 9.782], [2.798, 0.661, 8.457], [9.891, 4.962, 12.619], [3.44, 0.85, 14.412], [5.574, 3.6, 13.426], [9.176, 7.733, 6.042], [5.084, 4.227, 6.983], [10.095, 8.07, 7.339], [2.203, 3.553, 6.575], [0.196, 9.522, 7.694], [6.27, 3.27, 6.415], [4.989, 9.603, 8.408], [5.778, 4.607, 12.22], [9.394, 0.018, 7.608], [8.295, 1.592, 10.525], [4.982, 3.061, 9.887], [2.123, 1.965, 6.27], [2.118, 6.654, 14.62], [9.497, 9.076, 15.721], [4.606, 5.705, 11.952], [6.756, 10.362, 6.692], [8.835, 9.25, 5.424], [5.876, 7.759, 12.95], [3.518, 9.922, 13.607], [10.26, 2.956, 9.066], [2.582, 0.539, 6.858], [6.294, 7.138, 6.915], [3.082, 9.845, 10.802], [7.734, 7.048, 6.234], [5.212, 7.966, 10.523], [8.566, 4.268, 10.4], [9.565, 5.367, 11.074], [8.847, 6.816, 11.259], [1.814, 5.503, 13.521], [1.552, 1.272, 10.723], [10.331, 5.324, 7.846], [2.999, 1.802, 13.142], [0.475, 5.256, 10.236], [8.742, 2.857, 9.612], [7.092, 10.069, 14.889], [3.7, 4.014, 6.167], [5.978, 8.738, 9.346], [9.182, 1.499, 16.106], [2.143, 7.299, 21.858], [5.64, 0.616, 23.386], [0.392, 0.93, 21.559], [5.639, 3.423, 23.324], [3.742, 6.962, 14.615], [9.143, 2.049, 21.853], [5.55, 1.073, 17.045], [1.917, 9.885, 18.704], [2.14, 0.617, 23.381], [3.954, 3.617, 19.231], [7.12, 2.282, 17.687], [5.644, 8.676, 23.332], [5.644, 7.3, 21.862], [5.729, 4.985, 19.34], [4.318, 10.374, 18.075], [3.893, 9.965, 22.957], [2.106, 4.669, 19.474], [0.394, 9.967, 22.955], [7.652, 4.927, 17.528], [3.892, 0.931, 21.566], [9.143, 5.864, 23.383], [5.638, 5.863, 23.386], [7.396, 8.708, 21.381], [2.336, 1.104, 17.689], [0.392, 6.183, 21.564], [8.853, 1.113, 17.951], [5.676, 7.901, 19.474], [2.141, 5.863, 23.379], [3.892, 6.184, 21.563], [2.139, 3.424, 23.318], [7.392, 6.184, 21.57], [4.003, 2.338, 17.6], [3.886, 3.453, 21.368], [0.39, 4.712, 22.948], [7.163, 10.199, 17.721], [0.392, 8.704, 21.378], [9.011, 2.25, 19.65], [0.43, 3.454, 19.241], [3.888, 4.713, 22.95], [5.641, 2.049, 21.857], [9.109, 7.484, 19.779], [8.804, 8.884, 12.984], [7.394, 9.966, 22.962], [5.631, 2.402, 19.795], [2.141, 2.048, 21.85], [7.556, 8.779, 19.158], [2.146, 8.674, 23.327], [9.141, 3.425, 23.322], [0.387, 3.454, 21.365], [2.06, 6.06, 17.935], [5.403, 6.288, 17.728], [0.408, 8.705, 19.286], [0.349, 7.36, 17.875], [7.39, 3.458, 21.371], [7.392, 0.934, 21.572], [9.144, 8.676, 23.335], [5.857, 5.483, 15.875], [7.68, 7.19, 14.68], [7.39, 4.714, 22.954], [7.282, 3.655, 19.256], [3.739, 8.812, 19.18], [2.394, 0.813, 15.697], [9.147, 0.617, 23.383], [9.251, 6.025, 18.193], [2.295, 2.191, 19.647], [9.104, 4.746, 19.674], [7.847, 7.57, 17.61], [3.874, 5.009, 17.715], [3.901, 8.707, 21.376], [2.128, 7.536, 19.779], [9.144, 7.303, 21.863], [6.012, 3.892, 10.804], [7.82, 8.658, 15.885], [9.327, 9.951, 19.057], [5.526, 7.023, 14.826], [9.738, 0.576, 13.806], [7.823, 3.713, 15.091], [5.722, 8.023, 16.254], [6.591, 0.26, 12.018], [9.282, 2.383, 14.607], [4.864, 1.159, 15.189], [7.781, 7.153, 12.759], [3.682, 7.465, 17.786], [1.871, 5.962, 16.033], [7.808, 2.016, 13.452], [7.192, 4.667, 16.059], [1.102, 7.906, 14.43], [6.878, 3.129, 14.001], [10.767, 4.768, 17.736], [10.412, 9.28, 13.867], [0.3, 3.389, 14.434], [1.122, 9.594, 12.514], [7.841, 0.132, 13.35]]}, "run_times": ["melt and quench of 2 cells with the learned potential PET-MAD, 64 runs (166 atoms): 2,324 to 5,666 s each on 4 vCPUs (AMD EPYC, Intel Xeon).", "r²SCAN relaxation, 128 runs (166 atoms): 115 to 806 s each on 16 vCPUs (AMD EPYC, Intel Xeon).", "HSE06 single point, 4 runs (166 atoms): 637 to 804 s each on 16 vCPUs (AMD EPYC, Intel Xeon)."]}